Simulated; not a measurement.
{"formula": "SnV2WO8", "space_group": "Cmmm", "property": "altermagnetism and spin splitting", "method": {"name": "r²SCAN+U (U = 1 eV on V and 3 eV on W)", "program": "dft", "known_error": "Its classing of a given order agreed with a second analysis for all 137 antiferromagnets in our tests, so it is as sure as the calculated order and structure."}, "notes": ["The values leave out spin–orbit coupling.", "The remaining notes are on the crystal's structure and ground state.", "In our tests on oxides, the gap in r²SCAN with a U missed measured ones by 0.5 eV on average, and was about as often too wide as too narrow.", "r²SCAN+U can choose the wrong magnetic order, or give one to a crystal that really has none."], "structure": {"cell": {"a": 6.482, "b": 6.604, "c": 6.205}, "sites": [["Sn", "2a", 0, 0, 0], ["V", "4l", 0, 0.5, 0.2509], ["W", "2d", 0, 0, 0.5], ["O", "4g", 0.3065, 0, 0], ["O", "4h", 0.2931, 0, 0.5], ["O", "8n", 0, 0.197, 0.269]], "relaxed_in": "r²SCAN+U (U = 1 eV on V and 3 eV on W)", "starting_structure": "a calculated one from the Alexandria database"}, "values": {"is_altermagnet": false, "largest_spin_moment_within_a_sphere_μB": 1.51}, "ground_state": {"method": "r²SCAN+U", "program": "dft", "energy_above_hull_meV_per_atom": 63, "magnetic_order": "antiferromagnetic"}, "notes_on_the_results": {"notes": ["In the calculated order, spins are opposed in all of the V–V pairs at 3.09 Å and in all at 3.11 Å. The real crystal's pattern can be another.", "It isn't an altermagnet, since a translation takes one spin's atoms to the other's, which makes the two spins' bands the same at every k-point. None of the orders that were searched is one."]}}